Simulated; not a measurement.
{"material": "amorphous Mg₀.₇Hf₀.₃O₁.₃ on monolayer MoS₂", "family": "amorphous insulators on monolayer channels", "design": {"channel": "MoS2", "host": "Mg", "guest": "Hf", "share": 0.3, "nitrogen": 0}, "what": "one cell of amorphous Mg₀.₇Hf₀.₃O₁.₃", "formula": "Hf15Mg35O65", "method": "Quenched from the melt with the learned potential PET-MAD, which also gave the vibrations, and relaxed with its cell in r²SCAN (our DFT code). The gap with vibrations is from one snapshot, so its difference from the gap at rest is noisy. A gap is at Γ. It passes over one filled level for every 20 anions, and up to as many empty ones that are spread over fewer than ten atoms. The optical permittivity is from r²SCAN in VASP.", "check_against_measurements": {"summary": "This method failed its check, against 20 barriers for holes by photoemission on MoS₂ and WS₂ of one or more layers. A change of insulator was 1.31 eV off (root mean square), where 0.5 was allowed and predicting no change gives 1.28. The values were 1.0 eV off, and the worst, one each of TiO₂ and ZnO, 2.5 eV. Three changes of channel on silica were 0.95 eV off, against 0.57. Six conduction edges by internal photoemission were from 0.4 eV too low to 1.4 eV too high. These figures are from before hydrogen was tethered to the anions in the melt. The channel's gap, which the barrier for electrons subtracts, is unchecked, as are the density, the permittivity and the bonds.", "properties": {}}, "caveats": ["By our own rule, a cell is partly crystallised if its cations' strongest Bragg peak is over half a perfect crystal's. Glassy ones have 0.15 to 0.4 of it, and some lie between.", "The hybrid's gaps of these glasses can miss those of real films by about 2 eV either way. Silica's is 9.9 eV against a measured 8.9 (Afanas'ev and Stesmans, 2000)."], "quench_ps": 14.7, "partly_crystallised": false, "density_g_cm3": 5.492, "optical_permittivity_zz": 3.327, "gap_ev": {"r2scan": 4.162, "hse06": 5.146, "dielectric_dependent_pbe0": 6.357, "dielectric_dependent_pbe0_with_vibrations": 5.943}, "cations": {"Hf": {"anions_around": 6.133, "median_bond_angstrom": 2.096}, "Mg": {"anions_around": 4.914, "median_bond_angstrom": 2.045}}, "largest_force_left_ev_angstrom": 0.025, "structure_from_learned_potential": {"lattice_angstrom": [[11.152, 0.0, 0.0], [0.0, 11.152, 0.0], [0.0, 0.0, 11.152]], "sites_fractional": [["O", 0.8971, 0.9449, 0.8317], ["Mg", 0.7449, 0.1526, 0.1225], ["Mg", 0.3793, 0.3589, 0.3983], ["O", 0.6457, 0.6488, 0.4232], ["Mg", 0.28, 0.4312, 0.9082], ["O", 0.3963, 0.8236, 0.7635], ["Mg", 0.9563, 0.0127, 0.1622], ["Mg", 0.3326, 0.0647, 0.5347], ["O", 0.6766, 0.7001, 0.1555], ["O", 0.3567, 0.6332, 0.2449], ["O", 0.2894, 0.6359, 0.6127], ["O", 0.5385, 0.8646, 0.2458], ["O", 0.3331, 0.299, 0.8023], ["O", 0.2831, 0.8979, 0.5568], ["O", 0.3255, 0.457, 0.0723], ["Mg", 0.4263, 0.2149, 0.075], ["Mg", 0.7885, 0.9396, 0.963], ["O", 0.2233, 0.6156, 0.899], ["O", 0.8547, 0.7286, 0.6121], ["Mg", 0.1366, 0.637, 0.7104], ["Mg", 0.5631, 0.8618, 0.7719], ["Hf", 0.0707, 0.4031, 0.4856], ["Mg", 0.0704, 0.1555, 0.6288], ["Mg", 0.2398, 0.9948, 0.0561], ["Mg", 0.6838, 0.7029, 0.5949], ["O", 0.5767, 0.1431, 0.1801], ["Hf", 0.7912, 0.817, 0.2245], ["Hf", 0.3629, 0.407, 0.6538], ["Mg", 0.2413, 0.3763, 0.2006], ["Mg", 0.143, 0.1299, 0.3167], ["O", 0.2315, 0.9723, 0.8837], ["O", 0.0833, 0.2205, 0.4573], ["O", 0.2275, 0.0923, 0.6784], ["O", 0.7354, 0.1184, 0.9245], ["O", 0.924, 0.8487, 0.0949], ["Hf", 0.2773, 0.6499, 0.0824], ["O", 0.6539, 0.5332, 0.9688], ["O", 0.385, 0.0118, 0.1498], ["O", 0.553, 0.3456, 0.6938], ["Mg", 0.0467, 0.5518, 0.9589], ["O", 0.8804, 0.135, 0.2751], ["Hf", 0.7685, 0.3992, 0.0101], ["O", 0.9637, 0.435, 0.3315], ["O", 0.7422, 0.9775, 0.129], ["Hf", 0.5533, 0.9784, 0.0919], ["O", 0.5606, 0.3221, 0.9893], ["O", 0.7161, 0.5136, 0.6292], ["O", 0.0559, 0.9722, 0.2956], ["Mg", 0.7722, 0.3402, 0.6514], ["Mg", 0.8564, 0.1129, 0.7732], ["Hf", 0.9294, 0.294, 0.2268], ["Hf", 0.5411, 0.6637, 0.2815], ["O", 0.3883, 0.2728, 0.2491], ["O", 0.9972, 0.5531, 0.7887], ["O", 0.3857, 0.2531, 0.5403], ["Mg", 0.6033, 0.9096, 0.4316], ["O", 0.7466, 0.363, 0.8318], ["Mg", 0.5953, 0.3144, 0.2629], ["Mg", 0.3822, 0.6734, 0.8386], ["O", 0.0502, 0.581, 0.5376], ["O", 0.6184, 0.6825, 0.7829], ["Mg", 0.4129, 0.79, 0.5887], ["Mg", 0.3514, 0.8648, 0.2656], ["O", 0.1028, 0.6147, 0.1242], ["O", 0.1053, 0.2581, 0.1856], ["Mg", 0.5006, 0.4857, 0.0661], ["Hf", 0.6132, 0.5034, 0.7885], ["O", 0.0635, 0.0415, 0.0329], ["O", 0.2335, 0.8253, 0.1252], ["O", 0.9218, 0.7108, 0.2901], ["O", 0.9238, 0.0526, 0.6123], ["O", 0.1811, 0.3956, 0.6394], ["Mg", 0.0427, 0.3818, 0.7631], ["O", 0.5873, 0.8482, 0.5959], ["Hf", 0.9417, 0.8735, 0.6654], ["O", 0.4842, 0.0961, 0.9486], ["Mg", 0.9595, 0.565, 0.2102], ["O", 0.2813, 0.0338, 0.3632], ["O", 0.7117, 0.1765, 0.679], ["Mg", 0.612, 0.4843, 0.4772], ["O", 0.6213, 0.8779, 0.9458], ["O", 0.4346, 0.4896, 0.498], ["O", 0.5154, 0.0636, 0.4524], ["Mg", 0.9146, 0.009, 0.4232], ["O", 0.9363, 0.3747, 0.612], ["Mg", 0.1664, 0.9055, 0.4305], ["O", 0.4299, 0.5109, 0.7954], ["O", 0.0151, 0.2031, 0.8042], ["Hf", 0.5621, 0.1936, 0.5668], ["O", 0.0141, 0.8765, 0.5046], ["Mg", 0.074, 0.7898, 0.2058], ["O", 0.4878, 0.108, 0.7236], ["O", 0.2238, 0.4482, 0.3733], ["O", 0.5516, 0.4861, 0.2408], ["O", 0.4208, 0.7486, 0.4146], ["O", 0.7484, 0.327, 0.1783], ["Mg", 0.8999, 0.5598, 0.6448], ["Hf", 0.6013, 0.2058, 0.846], ["Mg", 0.4303, 0.1045, 0.298], ["Hf", 0.2834, 0.6248, 0.4295], ["O", 0.6256, 0.3118, 0.4421], ["Hf", 0.3282, 0.1209, 0.8266], ["O", 0.0876, 0.8135, 0.7506], ["O", 0.2609, 0.1838, 0.9968], ["Mg", 0.0589, 0.9157, 0.9065], ["O", 0.1628, 0.74, 0.3641], ["O", 0.1113, 0.3877, 0.9317], ["Mg", 0.6184, 0.7049, 0.9812], ["Mg", 0.2417, 0.899, 0.7232], ["Hf", 0.0772, 0.2172, 0.9791], ["O", 0.9055, 0.2487, 0.0461], ["O", 0.9008, 0.4988, 0.061], ["Mg", 0.9918, 0.7155, 0.4476], ["O", 0.7722, 0.909, 0.3764], ["O", 0.4484, 0.6659, 0.0106]]}, "structure_after_r2scan": {"lattice_angstrom": [[11.049, -0.009, -0.126], [-0.009, 11.644, 0.185], [-0.126, 0.185, 10.739]], "sites_fractional": [["O", 0.8932, 0.9429, 0.8308], ["Mg", 0.744, 0.1497, 0.1329], ["Mg", 0.3939, 0.389, 0.3762], ["O", 0.647, 0.6491, 0.4281], ["Mg", 0.2808, 0.4345, 0.8997], ["O", 0.4041, 0.8194, 0.7749], ["Mg", 0.9475, 0.0088, 0.1671], ["Mg", 0.3342, 0.0846, 0.5446], ["O", 0.6835, 0.6817, 0.1593], ["O", 0.3546, 0.6487, 0.2392], ["O", 0.2872, 0.6733, 0.6191], ["O", 0.5784, 0.8523, 0.2491], ["O", 0.3491, 0.2944, 0.8238], ["O", 0.2895, 0.9255, 0.5746], ["O", 0.3221, 0.4639, 0.0718], ["Mg", 0.4292, 0.2214, 0.0645], ["Mg", 0.7877, 0.9407, 0.966], ["O", 0.225, 0.608, 0.8838], ["O", 0.8626, 0.7227, 0.6081], ["Mg", 0.1347, 0.6397, 0.7158], ["Mg", 0.571, 0.8487, 0.7799], ["Hf", 0.0742, 0.4152, 0.4768], ["Mg", 0.0565, 0.166, 0.6212], ["Mg", 0.2376, 0.9951, 0.0588], ["Mg", 0.684, 0.701, 0.5991], ["O", 0.5712, 0.1316, 0.1808], ["Hf", 0.7833, 0.814, 0.2258], ["Hf", 0.3694, 0.3781, 0.6522], ["Mg", 0.2345, 0.3736, 0.1918], ["Mg", 0.1356, 0.1399, 0.3181], ["O", 0.223, 0.9793, 0.8758], ["O", 0.0538, 0.2414, 0.4372], ["O", 0.2236, 0.1401, 0.6686], ["O", 0.7339, 0.1118, 0.9252], ["O", 0.9229, 0.8502, 0.0903], ["Hf", 0.2723, 0.6485, 0.0658], ["O", 0.6477, 0.5211, 0.9745], ["O", 0.3863, 0.9738, 0.1664], ["O", 0.5578, 0.3385, 0.6947], ["Mg", 0.0417, 0.5379, 0.9581], ["O", 0.8707, 0.1302, 0.2829], ["Hf", 0.7675, 0.3895, 0.0137], ["O", 0.9539, 0.4401, 0.3291], ["O", 0.7488, 0.9792, 0.1363], ["Hf", 0.5542, 0.9759, 0.095], ["O", 0.569, 0.3122, 0.992], ["O", 0.714, 0.5136, 0.6285], ["O", 0.0568, 0.9876, 0.3045], ["Mg", 0.7682, 0.3425, 0.6408], ["Mg", 0.8567, 0.1065, 0.7716], ["Hf", 0.9278, 0.2874, 0.2493], ["Hf", 0.5413, 0.6685, 0.2838], ["O", 0.3977, 0.2776, 0.2392], ["O", 0.9988, 0.5471, 0.7824], ["O", 0.3995, 0.2619, 0.516], ["Mg", 0.6174, 0.9155, 0.4311], ["O", 0.7497, 0.3623, 0.8303], ["Mg", 0.592, 0.3086, 0.2676], ["Mg", 0.3887, 0.6605, 0.8135], ["O", 0.0769, 0.5899, 0.5174], ["O", 0.6156, 0.6714, 0.7831], ["Mg", 0.4152, 0.8111, 0.586], ["Mg", 0.3285, 0.8275, 0.2577], ["O", 0.0982, 0.6101, 0.1198], ["O", 0.1005, 0.2617, 0.1844], ["Mg", 0.4971, 0.4888, 0.0764], ["Hf", 0.6117, 0.4949, 0.7881], ["O", 0.0552, 0.0448, 0.0338], ["O", 0.2136, 0.8186, 0.0932], ["O", 0.923, 0.7089, 0.2869], ["O", 0.9275, 0.0471, 0.6085], ["O", 0.1865, 0.3988, 0.6408], ["Mg", 0.04, 0.3819, 0.7606], ["O", 0.5979, 0.8492, 0.5997], ["Hf", 0.9403, 0.8684, 0.6684], ["O", 0.4814, 0.0914, 0.9497], ["Mg", 0.9453, 0.5654, 0.2057], ["O", 0.276, 0.0653, 0.3752], ["O", 0.7168, 0.1788, 0.6781], ["Mg", 0.6103, 0.4875, 0.4696], ["O", 0.626, 0.8675, 0.9561], ["O", 0.4258, 0.4984, 0.5099], ["O", 0.5329, 0.0664, 0.4448], ["Mg", 0.9184, 0.0074, 0.4251], ["O", 0.9348, 0.3893, 0.6028], ["Mg", 0.1754, 0.9219, 0.4341], ["O", 0.4276, 0.5004, 0.7856], ["O", 0.0043, 0.2096, 0.8011], ["Hf", 0.5712, 0.1923, 0.5573], ["O", 0.0297, 0.8734, 0.5158], ["Mg", 0.068, 0.7745, 0.1927], ["O", 0.4789, 0.1174, 0.712], ["O", 0.2257, 0.4546, 0.3633], ["O", 0.5371, 0.4821, 0.2684], ["O", 0.42, 0.7536, 0.4152], ["O", 0.7461, 0.3218, 0.1912], ["Mg", 0.8939, 0.557, 0.6401], ["Hf", 0.5999, 0.2032, 0.8446], ["Mg", 0.4239, 0.1031, 0.2957], ["Hf", 0.2764, 0.6302, 0.4413], ["O", 0.6442, 0.3198, 0.4505], ["Hf", 0.3204, 0.1213, 0.8248], ["O", 0.0814, 0.8056, 0.7682], ["O", 0.2574, 0.1708, 0.0062], ["Mg", 0.0522, 0.9054, 0.9262], ["O", 0.1782, 0.7639, 0.3545], ["O", 0.1145, 0.3809, 0.9337], ["Mg", 0.6213, 0.6925, 0.9815], ["Mg", 0.2436, 0.8768, 0.7392], ["Hf", 0.0699, 0.2156, 0.9848], ["O", 0.9006, 0.2497, 0.0552], ["O", 0.8951, 0.4953, 0.0535], ["Mg", 0.9924, 0.7266, 0.4499], ["O", 0.7888, 0.8959, 0.3858], ["O", 0.4491, 0.6565, 0.0067]]}, "run_times": ["r²SCAN and HSE06 on the channel in our DFT code, 2 runs (3 to 12 atoms): 8 to 30 s each on 16 vCPUs (AMD EPYC, Intel Xeon).", "melt, quench and vibrations of the glass with PET-MAD, 6 runs (115 atoms): 2,476 to 5,601 s each on 4 vCPUs (AMD EPYC).", "r²SCAN relaxation of the glass in our DFT code, 6 runs (115 atoms): 113 to 581 s each on 16 vCPUs (AMD EPYC, Intel Xeon).", "levels of the glass in our DFT code, once with HSE06 and twice with dielectric-dependent PBE0, 6 runs (115 atoms): 352 to 670 s each on 16 vCPUs (AMD EPYC, Intel Xeon).", "melt and quench of the film with PET-MAD, 16 runs (141 atoms): 2,370 to 2,700 s each on 4 vCPUs (AMD EPYC).", "relaxation of the sheet on the film with PET-MAD and D3, 16 runs (177 atoms): 572 to 743 s each on 4 vCPUs (AMD EPYC).", "r²SCAN+rVV10 relaxation of the stack in our DFT code, 16 runs (177 atoms): 87 to 175 s each on 16 vCPUs (AMD EPYC, Intel Xeon)."]}